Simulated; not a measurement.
{"formula": "FeAl2", "space_group": "I4/mmm", "property": "altermagnetism and spin splitting", "method": {"name": "r²SCAN", "program": "dft", "known_error": "Its classing of a given order agreed with a second analysis for all 137 antiferromagnets in our tests, so it is as sure as the calculated order and structure."}, "notes": ["In the calculated order, spins are opposed in all of the Fe–Fe pairs at 3.00 Å and in none at 4.24 Å. The real crystal's pattern can be another.", "The remaining notes are on the crystal's structure and ground state.", "r²SCAN can give a metal moments that are too large, or that the real one lacks, and can choose the wrong order."], "caution": "The crystal's structure or ground state is in some doubt; see the notes after the results.", "values": {"is_altermagnet": false, "largest_spin_moment_within_a_sphere_μB": 0.91}, "structure": {"cell": {"a": 2.998, "c": 8.444}, "sites": [["Fe", "2a", 0, 0, 0], ["Al", "4e", 0, 0, 0.3462]], "relaxed_in": "r²SCAN", "starting_structure": "a calculated one, made by putting other elements into a structure from the Materials Project or the Crystallography Open Database and relaxing it with the learned potential PET-OMat"}, "ground_state": {"method": "r²SCAN", "program": "dft", "energy_above_hull_meV_per_atom": 0, "magnetic_order": "antiferromagnetic"}, "notes_on_the_results": {"notes": ["It isn't an altermagnet, since a translation takes one spin's atoms to the other's, which makes the two spins' bands the same at every k-point. None of the orders that were searched is one.", "The remaining notes are on the crystal's structure and ground state.", "Learned potentials relaxed some other structures of this formula and put them higher, and DFT didn't calculate them, so one may still be lower."]}}